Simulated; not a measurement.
{"formula": "SnIrTe", "space_group": "P2_1", "property": "band gap under pressure", "method": {"name": "r²SCAN, from cells of slightly less and more volume with the shape and atoms relaxed, at 0 K", "program": "dft", "known_error": "In our tests of r²SCAN on nine mostly stiff crystals without moments, the gap's dE/d ln V was on average 1.0 eV from the measured one and its dE/dP 7 meV per GPa, though a soft crystal's error per GPa can be many times that."}, "notes": ["The slopes leave out spin–orbit coupling, which can change them.", "The remaining notes are on the crystal's structure and ground state.", "With spin–orbit coupling a gap in r²SCAN is usually too narrow, so it needn't be nearer the real one than the gap without."], "caution": "The crystal's structure or ground state is in some doubt; see the notes after the results.", "structure": {"cell": {"a": 6.708, "b": 6.606, "c": 6.804, "beta": 115.21}, "sites": [["Sn", "2a", 0.1429, 0, 0.1324], ["Sn", "2a", 0.352, 0.4944, 0.4219], ["Ir", "2a", 0.2652, 0.1446, 0.5452], ["Ir", "2a", 0.2793, 0.6477, 0.0387], ["Te", "2a", 0.1496, 0.7702, 0.6282], ["Te", "2a", 0.3414, 0.2757, 0.9317]], "relaxed_in": "r²SCAN", "starting_structure": "a calculated one from the Alexandria database"}, "values": {"gap_slope_with_pressure_meV_per_GPa": 17.4, "gap_slope_with_log_volume_eV": -2.0, "least_direct_gap_slope_with_log_volume_eV": -1.65, "hydrostatic_bulk_modulus_GPa": 115}, "ground_state": {"method": "r²SCAN", "program": "dft", "energy_above_hull_meV_per_atom": 17, "band_gap_eV": 0.64, "band_gap_with_spin_orbit_eV": 0.48, "magnetic_order": "none"}, "notes_on_the_results": {"notes": ["With 2% less and more volume (steps of 0.02 in ln V), and the shape and atoms relaxed, the pressure changes by +2.42 and −2.19 GPa, which is a bulk modulus of 115 GPa. Each 1% of volume changes a by 0.35%, b by 0.28% and c by 0.31%, and the angles too.", "The r²SCAN gap changes by +40 meV when squeezed and by −40 meV when stretched, so dE/d ln V is −2.00 eV and dE/dP is 17.4 meV per GPa.", "The least direct gap changes by +33 meV when squeezed and by −33 meV when stretched, so its dE/d ln V is −1.65 eV and its dE/dP is 14.3 meV per GPa.", "The remaining notes are on the crystal's structure and ground state.", "Another structure of this formula, one from Alexandria in space group P2_1/c, lies 15 meV per atom below the crystal.", "Without spin–orbit coupling, a narrow gap in r²SCAN of a compound of Sb, Te, Hg or Tl can be too wide as well as too narrow."]}, "run_times": {"this_property": ["r²SCAN relaxation in a fixed cell, 7 runs (12 atoms, 150 k-points): from 29 s (3 steps) to 84 s (6 steps) on 16 vCPUs (Intel Xeon), summing to 6.2 min.", "r²SCAN single point with band energies, 3 runs (12 atoms, 96 k-points, bands at 63 k-points): 15 to 33 s each on 16 vCPUs, summing to 68 s.", "Together these used 2.0 vCPU-hours."]}}